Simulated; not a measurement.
{"formula": "Y2CoPt3Al4", "space_group": "P-4m2", "property": "electric field gradients and quadrupole couplings", "method": {"name": "r²SCAN", "program": "dft", "known_error": "These runs use the DFT code's usual PAW data, as the ground state did."}, "notes": ["The gradients are for atoms at rest. Vzz is the tensor's principal value of largest size. A coupling is the size of eQVzz/h, for the isotope's tabulated quadrupole moment Q (Stone, IAEA, INDC(NDS)-0833, 2021). A site's number counts its element's sites in the structure's order.", "Spin–orbit coupling is left out, which can move the gradients at and beside Pt. In our tests it moved some heavy elements' by next to nothing, and Bi's in Bi₂Se₃ by over half.", "At Y, Co, Al1, Al2 and Al3, a coarser mesh of k-points may change the gradient by up to a quarter, or by 0.04 × 10²¹ V/m² where it is small.", "The gradients are those of the magnetic state, whose order, uneven filling of the orbitals or slight distortion can give a site a gradient or an asymmetry that the structure's symmetry forbids. Where it makes a site's atoms differ, the largest is given. An NQR line leaves out the hyperfine field of that order, which would split it.", "The remaining notes are on the crystal's structure and ground state.", "r²SCAN puts the magnetic metals Cr, Fe and Co too low in energy beside many of their compounds, so one that has been made can seem unstable, most of all where that element is among its competing phases."], "caution": "Some of these results are doubtful; see the notes after them.", "structure": {"cell": {"a": 4.22, "c": 10.061}, "sites": [["Y", "2g", 0, 0.5, 0.2371], ["Co", "1a", 0, 0, 0], ["Pt", "1b", 0.5, 0.5, 0], ["Pt", "2g", 0, 0.5, 0.6358], ["Al", "1c", 0.5, 0.5, 0.5], ["Al", "1d", 0, 0, 0.5], ["Al", "2g", 0, 0.5, 0.8794]], "relaxed_in": "r²SCAN", "starting_structure": "a calculated one from the Alexandria database"}, "values": {"sites": {"Y": {"Vzz_1e21_V_per_m2": 3.21, "asymmetry": 0.09}, "Co": {"Vzz_1e21_V_per_m2": 0.82, "asymmetry": 0.0, "isotope": "59Co", "quadrupole_coupling_size_MHz": 8.38, "highest_NQR_line_MHz": 1.79}, "Pt1": {"Vzz_1e21_V_per_m2": 18.4, "asymmetry": 0.0, "Vzz_axis": "along c"}, "Pt2": {"Vzz_1e21_V_per_m2": -2.5, "asymmetry": 0.93, "Vzz_axis": "at right angles to c"}, "Al1": {"Vzz_1e21_V_per_m2": -0.21, "asymmetry": 0.0, "isotope": "27Al", "quadrupole_coupling_size_MHz": 0.757, "highest_NQR_line_MHz": 0.227}, "Al2": {"Vzz_1e21_V_per_m2": -0.08, "asymmetry": 0.0, "isotope": "27Al", "quadrupole_coupling_size_MHz": 0.274, "highest_NQR_line_MHz": 0.082}, "Al3": {"Vzz_1e21_V_per_m2": 0.89, "asymmetry": 0.02, "isotope": "27Al", "quadrupole_coupling_size_MHz": 3.14, "highest_NQR_line_MHz": 0.942}}}, "ground_state": {"method": "r²SCAN", "program": "dft", "energy_above_hull_meV_per_atom": 67, "magnetic_order": "antiferromagnetic"}, "notes_on_the_results": {"notes": ["At Pt2, a coarser mesh of k-points changes the gradient by 9%.", "By Löwdin's projections in the DFT code, Pt1's d orbitals hold 9.04 electrons, and dxy + dx²−y² − (dxz + dyz)/2 − dz² is −0.07, with z along the axis of Vzz; Pt2's d orbitals hold 9.07 electrons, and dxy + dx²−y² − (dxz + dyz)/2 − dz² is −0.01, with z along the axis of Vzz. These counts move charge from anions to cations, so they compare only between sites with like neighbours, and to about 0.03 electron. A positive imbalance makes Vzz more positive, but uneven p orbitals, which aren't counted, often outweigh it.", "The gradient at Pt1 and Pt2 is what is left of large parts that cancel.", "We haven't compared a gradient at Pt1 and Pt2 with measurement, so the known error doesn't cover it.", "Where the asymmetry is near 1, Vzz's sign and axis say little.", "The remaining notes are on the crystal's structure and ground state.", "Only some starts reach its moments, and DFT often gives such a metal moments that the real one lacks, so this one's may not be real."]}, "run_times": {"this_property": ["r²SCAN single point with electric field gradients (20 atoms, 512 k-points, spin-polarised): 4.3 min on 16 vCPUs (Intel Xeon).", "r²SCAN single point with electric field gradients on a coarser k-mesh as a check (20 atoms, 243 k-points, spin-polarised): 4.4 min on 4 vCPUs (Intel Xeon).", "r²SCAN single point (20 atoms, 243 k-points, spin-polarised): 66 s on 16 vCPUs (AMD EPYC).", "Together these used 1.7 vCPU-hours."]}}